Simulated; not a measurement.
{"formula": "Sr2AgZn4Sn3", "space_group": "P-4m2", "property": "Bader charges", "method": {"name": "r²SCAN, with Bader's analysis of the density", "program": "our DFT code", "known_error": "In our tests on over 100 crystals, our DFT code's and VASP's mean charges of an element differed by 0.01 e in the median, and by about 0.3 e at most, in perchlorates, where our DFT code's match a calculation with all the electrons."}, "notes": ["Sites are numbered by element in the order of the structure's list, and are given only where an element's atoms differ by 0.05 e or more.", "A Bader charge is not an oxidation state: in a salt it's usually smaller, and in an alloy it also counts how the atoms share the space.", "Our own script averages the atoms' charges, and gives any maximum of the density on a bond between two like atoms of a non-metal or metalloid to those atoms.", "Electrons between the atoms, as in an electride, count as an atom's unless the density has a maximum there.", "The values leave out spin–orbit coupling."], "values": {"mean_charges_e": {"Sr": 1.39, "Ag": -0.49, "Zn": -0.11, "Sn": -0.62}, "charges_of_unlike_sites_e": {"Zn1": -0.03, "Zn2": -0.03, "Zn3": -0.19, "Sn1": -0.35, "Sn2": -0.75}, "mean_basin_volumes_Å3": {"Sr": 20.2, "Ag": 24.4, "Zn": 19.2, "Sn": 30.3}}, "structure": {"cell": {"a": 4.509, "c": 11.423}, "sites": [["Sr", "2g", 0, 0.5, 0.2503], ["Ag", "1a", 0, 0, 0], ["Zn", "1c", 0.5, 0.5, 0.5], ["Zn", "1d", 0, 0, 0.5], ["Zn", "2g", 0, 0.5, 0.8679], ["Sn", "1b", 0.5, 0.5, 0], ["Sn", "2g", 0, 0.5, 0.6358]], "relaxed_in": "r²SCAN", "starting_structure": "a calculated one from the Alexandria database"}, "ground_state": {"method": "r²SCAN", "program": "our DFT code", "energy_above_hull_meV_per_atom": 19, "magnetic_order": "none"}, "run_times": {"this_property": ["Our DFT code, r²SCAN single point with Bader charges (10 atoms, 384 k-points): 33 s on 4 vCPUs (AMD EPYC)."]}}